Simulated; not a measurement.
{"formula": "TiGeO3", "space_group": "R-3", "property": "one free layer's structure and bands, and the energy to peel it off the crystal", "method": {"name": "r²SCAN+U+rVV10 (U = 1.4 eV on Ti), with HSE06 for the gap that is marked so", "program": "dft", "known_error": "Layers with moments or a Hubbard U are all but untested against measurement, and in our tests of r²SCAN+rVV10 on others its exfoliation energies lay within the wide scatter of measurements for three crystals and 35% under the one measurement for a fourth, the gaps of 11 monolayers were on average a fifth narrower than tunnelling spectra give on a substrate (which itself narrows them), and the ionisation energies of three dichalcogenides were within 0.15 eV of the usual values on a substrate, so that with the narrow gaps their affinities came out 0.4 to 0.6 eV too large, while wide-gap BN's ionisation energy was 1.5 eV too small. Those tests were all without HSE06."}, "notes": ["Here k is in the reciprocal vectors of the layer's cell.", "The layer's gap and levels depend on the Hubbard U, and on the program: in our tests on three such layers, two programs' gaps differed by 0.03 to 0.5 eV.", "The layer's values leave out spin–orbit coupling.", "The layer was relaxed with about 14 Å of vacuum between its images, keeping its symmetry, and wasn't tested for distortions or unstable vibrations. Its cell is converged to about 0.3% by its stress, with any steps made between relaxations in fixed cells.", "The space group and the ground state are the bulk crystal's, as are the sizes of the errors in the later notes, though their warnings about the method hold for the layer too.", "The remaining notes are on the crystal's structure and ground state.", "In our tests on oxides, the gap in r²SCAN with a U missed measured ones by 0.5 eV on average, and was about as often too wide as too narrow."], "caution": "Some of these results are doubtful; see the notes after them.", "structure": {"free_layer": {"layer_group_in_its_standard_setting": "p-3", "cell": {"a": 4.975, "b": 4.975, "gamma": 120.0}, "columns": ["element", "x", "y", "height_Å"], "atoms": [["Ti", 0.3333, 0.6667, -0.037], ["Ti", 0.6667, 0.3333, 0.037], ["Ge", 0.0, 0.0, -2.036], ["Ge", 0.0, 0.0, 2.036], ["O", 0.3396, 0.3392, -1.059], ["O", 0.6608, 0.0005, -1.059], ["O", 0.9995, 0.6604, -1.059], ["O", 0.0005, 0.3396, 1.059], ["O", 0.3392, 0.9995, 1.059], ["O", 0.6604, 0.6608, 1.059]], "relaxed_in": "r²SCAN+U+rVV10 (U = 1.4 eV on Ti)"}, "bulk_crystal": {"cell": {"a": 4.975, "c": 19.351}, "sites": [["Ti", "6c", 0, 0, 0.1708], ["Ge", "6c", 0, 0, 0.3949], ["O", "18f", 0.0019, 0.34, 0.5547]], "relaxed_in": "r²SCAN+U+rVV10 (U = 1.4 eV on Ti)", "starting_structure": "a calculated one from the Materials Project"}}, "values": {"exfoliation_energy_meV_per_Å2": 15.8, "exfoliation_energy_meV_per_atom": 34, "layer_band_gap_eV": 2.03, "layer_gap_is_direct": false, "layer_least_direct_gap_eV": 2.32, "layer_valence_top_at": "Γ", "layer_conduction_bottom_at": "a point near k = (0.02, 0.42)", "layer_band_gap_hse06_eV": 2.71, "layer_ionisation_energy_eV": 6.05, "layer_electron_affinity_eV": 4.02, "layer_magnetic_order": "none", "layer_thickness_between_outermost_nuclei_Å": 4.07, "layer_strain_when_freed_percent": 0.0, "layer_spacing_in_the_crystal_Å": 6.45, "shortest_contact_between_layers_Å": 3.73}, "ground_state": {"method": "r²SCAN+U+rVV10", "program": "dft", "energy_above_hull_meV_per_atom": 119, "magnetic_order": "none"}, "notes_on_the_results": {"notes": ["Where the edges lie is less sure than the gap, since other valleys may come close.", "In HSE06, by the DFT code, at the same positions and without spin–orbit coupling, the layer's gap is 2.71 eV, indirect by 0.36 eV. The crystal's gap in HSE06 is 1.84 eV.", "The shortest contact between the crystal's layers is Ge–Ge, which may be partly a chemical bond, unlike those in the van der Waals crystals of our tests."]}, "run_times": {"this_property": ["r²SCAN+U+rVV10 single point, 4 runs (10 atoms): from 4 s to 6 s (both of those: 5×5×5 k-mesh) on 4 vCPUs (Intel Xeon 6975P-C), summing to 19 s.", "r²SCAN+U+rVV10 single point (10 atoms, 5×5×5 k-mesh): 3 s on one H100 GPU.", "r²SCAN+U+rVV10 relaxation in a fixed cell, 2 runs (10 atoms, 25 k-points, cell with vacuum): 7 s (5 steps) and 12 s (6 steps) on 4 vCPUs (Intel Xeon 6975P-C).", "r²SCAN+U+rVV10 single point (10 atoms, 25 k-points, cell with vacuum): 9 s on 4 vCPUs (AMD EPYC).", "r²SCAN+U+rVV10 single point with band energies (10 atoms, 25 k-points, bands at 36 k-points, cell with vacuum): 7 s on 16 vCPUs (AMD EPYC).", "r²SCAN+U+rVV10 single point with band energies (10 atoms, 25 k-points, bands at 25 k-points, cell with vacuum): 12 s on 4 vCPUs (AMD EPYC).", "HSE06 single point with band energies (10 atoms, 36 k-points, bands at 2 k-points, cell with vacuum): 25 s on 16 vCPUs (AMD EPYC).", "HSE06 single point with band energies (10 atoms, 128 k-points, bands at 1 k-point): 43 s on 16 vCPUs (Intel Xeon).", "Together these used 24 vCPU-minutes and 3 s of an H100."]}}